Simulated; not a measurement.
{"formula": "Ca4Ag3", "space_group": "R-3m", "property": "electric field gradients and quadrupole couplings", "method": {"name": "r²SCAN", "program": "dft", "known_error": "In our tests on 74 crystals, 83 quadrupole couplings of various elements lay typically 10% from the measured ones, and within 25% four times in five, though small ones can be far off."}, "notes": ["The gradients are for atoms at rest. Vzz is the tensor's principal value of largest size. A coupling is the size of eQVzz/h, for the isotope's tabulated quadrupole moment Q (Stone, IAEA, INDC(NDS)-0833, 2021). A site's number counts its element's sites in the structure's order."], "caution": "Some of these results are doubtful; see the notes after them.", "structure": {"cell": {"a": 5.202, "c": 25.407}, "sites": [["Ca", "6c", 0, 0, 0.1254], ["Ca", "6c", 0, 0, 0.3757], ["Ag", "3a", 0, 0, 0], ["Ag", "6c", 0, 0, 0.2518]], "relaxed_in": "r²SCAN", "starting_structure": "a calculated one from the Alexandria database"}, "values": {"sites": {"Ca1": {"Vzz_1e21_V_per_m2": -1.48, "asymmetry": 0.0, "Vzz_axis": "along c (towards a neighbouring Ag)", "isotope": "43Ca", "quadrupole_coupling_size_MHz": 1.46, "highest_NQR_line_MHz": 0.312}, "Ca2": {"Vzz_1e21_V_per_m2": 1.44, "asymmetry": 0.0, "Vzz_axis": "along c (towards a neighbouring Ag)", "isotope": "43Ca", "quadrupole_coupling_size_MHz": 1.42, "highest_NQR_line_MHz": 0.303}, "Ag1": {"Vzz_1e21_V_per_m2": -0.67, "asymmetry": 0.0}, "Ag2": {"Vzz_1e21_V_per_m2": -0.54, "asymmetry": 0.0}}}, "ground_state": {"method": "r²SCAN", "program": "dft", "energy_above_hull_meV_per_atom": 64, "magnetic_order": "none"}, "notes_on_the_results": {"notes": ["At Ag1 and Ag2, a coarser mesh of k-points may change the gradient by up to a quarter, or by 0.04 × 10²¹ V/m² where it is small."]}, "run_times": {"this_property": ["r²SCAN single point with electric field gradients (7 atoms, 2,048 k-points): 13 s on 16 vCPUs (AMD EPYC).", "r²SCAN single point with electric field gradients (7 atoms, 864 k-points): 17 s on 4 vCPUs (AMD EPYC).", "Together these used 4.6 vCPU-minutes."]}}